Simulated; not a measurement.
{"formula": "MgSb2O4", "space_group": "P4_2/mbc", "property": "phonon spectrum", "method": {"name": "harmonic phonons by finite displacements in r²SCAN", "program": "The DFT code for the forces and phonopy 4.13 for the interpolation, with our own scripts for the force constants and sums", "known_error": "In our tests of r²SCAN on insulators without moments, the highest optical frequency at Γ, without any longitudinal shift, was typically 1.3% from the measured one (91 crystals) and the entropy at 298 K 1.2% (62), with nine in ten within about 6 and 4%, but one soft polar mode was 30% too low."}, "notes": ["The force constants are from frozen waves at 6 distinct wavevectors, on a superlattice that is at least 11 Å across.", "The LO–TO splitting is from Born charges and ε∞ found by perturbation theory with r²SCAN.", "The sums over the modes are given whether or not the crystal survives to each temperature, and leave out anharmonicity and thermal expansion.", "An instability between the calculated wavevectors could be missed, as could a weak one to a uniform strain.", "The Debye temperature is that of a Debye spectrum with the same mean frequency, and can lie far from the usual one, which rests on the sound waves.", "The dispersion's lines are in the reciprocal axes of the conventional cell, and run from Γ up to the wave that doubles the primitive cell. A point with * is interpolated, which is least sure for the lowest branches, and can make a real mode imaginary. At ζ = 0 the longitudinal modes have their shift for that direction.", "The values leave out spin–orbit coupling.", "The remaining notes are on the crystal's structure and ground state.", "The gap in r²SCAN is typically 20 to 30% too narrow, by our tests."], "structure": {"cell": {"a": 8.506, "c": 5.957}, "sites": [["Mg", "4d", 0, 0.5, 0.25], ["Sb", "8h", 0.1651, 0.1751, 0], ["O", "8g", 0.1773, 0.6773, 0.25], ["O", "8h", 0.1341, 0.4002, 0]], "relaxed_in": "r²SCAN", "starting_structure": "a calculated one from the Materials Project"}, "values": {"has_imaginary_modes": false, "highest_frequency_cm-1": 751, "optical_frequencies_at_gamma_cm-1": [57, 57, 62, 68, 88, 93, 93, 107, 107, 110, 117, 117, 129, 133, 137, 138, 138, 156, 156, 166, 166, 169, 176, 181, 185, 195, 195, 196, 211, 216, 270, 282, 282, 284, 284, 296, 299, 306, 306, 306, 306, 325, 325, 360, 367, 367, 383, 389, 414, 414, 415, 415, 439, 439, 442, 448, 450, 480, 490, 493, 493, 508, 508, 524, 536, 562, 563, 563, 564, 611, 612, 612, 646, 646, 665, 689, 694, 709, 709, 736, 751], "frequencies_at_zone_boundary_cm-1": {"M": [26, 26, 45, 45, 58, 58, 60, 60, 84, 84, 121, 121, 122, 122, 123, 123, 125, 125, 138, 138, 140, 140, 169, 169, 170, 170, 189, 189, 197, 197, 222, 222, 237, 237, 252, 252, 277, 277, 310, 310, 322, 322, 324, 324, 328, 328, 345, 345, 374, 374, 414, 414, 414, 414, 421, 421, 440, 440, 446, 446, 492, 492, 512, 512, 512, 512, 528, 528, 562, 562, 564, 564, 607, 607, 624, 624, 684, 684, 716, 716, 724, 724, 730, 730], "X": [43, 43, 51, 51, 61, 61, 68, 68, 81, 81, 103, 103, 118, 118, 120, 120, 132, 132, 149, 149, 154, 154, 158, 158, 168, 168, 182, 182, 199, 199, 213, 213, 233, 233, 281, 281, 284, 284, 297, 297, 306, 306, 324, 324, 334, 334, 347, 347, 386, 386, 407, 407, 414, 414, 420, 420, 446, 446, 453, 453, 483, 483, 500, 500, 515, 515, 536, 536, 563, 563, 564, 564, 606, 606, 641, 641, 662, 662, 701, 701, 726, 726, 743, 743], "Z": [49, 49, 73, 73, 75, 75, 88, 88, 88, 88, 98, 98, 110, 110, 121, 121, 127, 127, 151, 151, 159, 159, 172, 172, 179, 179, 196, 196, 215, 215, 230, 230, 263, 263, 272, 272, 284, 284, 302, 302, 315, 315, 323, 323, 331, 331, 370, 370, 375, 375, 376, 376, 397, 397, 408, 408, 423, 423, 468, 468, 486, 486, 492, 492, 500, 500, 530, 530, 583, 583, 607, 607, 620, 620, 656, 656, 680, 680, 699, 699, 703, 703, 736, 736], "R": [56, 56, 60, 60, 73, 73, 78, 78, 95, 95, 99, 99, 112, 112, 115, 115, 138, 138, 145, 145, 165, 165, 169, 169, 184, 184, 201, 201, 208, 208, 218, 218, 260, 260, 271, 271, 293, 293, 306, 306, 321, 321, 323, 323, 344, 344, 353, 353, 372, 372, 379, 379, 402, 402, 403, 403, 441, 441, 442, 442, 486, 486, 491, 491, 519, 519, 522, 522, 590, 590, 596, 596, 621, 621, 651, 651, 674, 674, 698, 698, 725, 725, 725, 725], "A": [63, 63, 63, 63, 64, 64, 64, 64, 95, 95, 95, 95, 119, 119, 119, 119, 143, 143, 143, 143, 160, 160, 160, 160, 196, 196, 196, 196, 212, 212, 212, 212, 271, 271, 271, 271, 299, 299, 299, 299, 320, 320, 320, 320, 349, 349, 349, 349, 373, 373, 373, 373, 407, 407, 407, 407, 435, 435, 435, 435, 496, 496, 496, 496, 517, 517, 517, 517, 596, 596, 596, 596, 621, 621, 621, 621, 704, 704, 704, 704, 717, 717, 717, 717]}, "dispersion_cm-1": {"(ζ, 0, 0)": {"ζ = 0": [0, 0, 0, 57, 57, 62, 68, 88, 93, 100, 107, 107, 110, 117, 117, 129, 133, 137, 137, 137, 156, 156, 166, 166, 169, 176, 181, 185, 195, 195, 196, 211, 216, 270, 282, 282, 284, 286, 296, 299, 306, 306, 306, 307, 325, 325, 360, 367, 383, 389, 400, 414, 414, 415, 425, 439, 439, 442, 448, 450, 480, 490, 493, 493, 508, 524, 536, 537, 562, 563, 563, 564, 611, 612, 612, 646, 665, 689, 694, 700, 709, 730, 736, 751], "ζ = 1/4*": [23, 29, 35, 55, 58, 60, 65, 78, 94, 96, 102, 103, 113, 116, 122, 125, 129, 133, 142, 149, 153, 156, 162, 165, 166, 166, 180, 189, 192, 205, 207, 208, 218, 256, 283, 283, 283, 285, 290, 304, 306, 306, 312, 324, 324, 324, 352, 364, 381, 394, 395, 414, 414, 417, 423, 425, 443, 443, 449, 457, 480, 487, 490, 505, 506, 521, 536, 537, 562, 563, 563, 564, 606, 610, 624, 650, 658, 678, 693, 707, 713, 733, 735, 749], "ζ = 1/2": [43, 43, 51, 51, 61, 61, 68, 68, 81, 81, 103, 103, 118, 118, 120, 120, 132, 132, 149, 149, 154, 154, 158, 158, 168, 168, 182, 182, 199, 199, 213, 213, 233, 233, 281, 281, 284, 284, 297, 297, 306, 306, 324, 324, 334, 334, 347, 347, 386, 386, 407, 407, 414, 414, 420, 420, 446, 446, 453, 453, 483, 483, 500, 500, 515, 515, 536, 536, 563, 563, 564, 564, 606, 606, 641, 641, 662, 662, 701, 701, 726, 726, 743, 743]}, "(ζ, ζ, 0)": {"ζ = 0": [0, 0, 0, 57, 57, 62, 68, 88, 93, 100, 107, 107, 110, 117, 117, 129, 133, 137, 137, 137, 156, 156, 166, 166, 169, 176, 181, 185, 195, 195, 196, 211, 216, 270, 282, 282, 284, 286, 296, 299, 306, 306, 306, 307, 325, 325, 360, 367, 383, 389, 400, 414, 414, 415, 425, 439, 439, 442, 448, 450, 480, 490, 493, 493, 508, 524, 536, 537, 562, 563, 563, 564, 611, 612, 612, 646, 665, 689, 694, 700, 709, 730, 736, 751], "ζ = 1/4*": [12, 31, 53, 56, 58, 59, 63, 72, 76, 94, 109, 111, 115, 116, 122, 126, 129, 129, 139, 150, 150, 151, 158, 164, 168, 171, 185, 189, 192, 204, 209, 216, 219, 250, 268, 275, 280, 284, 306, 306, 308, 310, 316, 324, 324, 329, 348, 359, 378, 389, 399, 414, 414, 418, 422, 422, 440, 444, 448, 457, 480, 492, 494, 507, 510, 519, 531, 536, 562, 563, 564, 564, 604, 611, 624, 636, 672, 682, 695, 713, 716, 730, 731, 746], "ζ = 1/2": [26, 26, 45, 45, 58, 58, 60, 60, 84, 84, 121, 121, 122, 122, 123, 123, 125, 125, 138, 138, 140, 140, 169, 169, 170, 170, 189, 189, 197, 197, 222, 222, 237, 237, 252, 252, 277, 277, 310, 310, 322, 322, 324, 324, 328, 328, 345, 345, 374, 374, 414, 414, 414, 414, 421, 421, 440, 440, 446, 446, 492, 492, 512, 512, 512, 512, 528, 528, 562, 562, 564, 564, 607, 607, 624, 624, 684, 684, 716, 716, 724, 724, 730, 730]}, "(0, 0, ζ)": {"ζ = 0": [0, 0, 0, 57, 57, 62, 68, 88, 93, 93, 107, 107, 110, 117, 129, 133, 134, 137, 137, 137, 156, 156, 166, 166, 169, 176, 181, 185, 195, 195, 196, 211, 216, 270, 282, 282, 284, 284, 296, 299, 306, 306, 306, 306, 325, 325, 360, 367, 367, 383, 389, 414, 415, 415, 439, 439, 442, 442, 448, 450, 480, 490, 493, 493, 508, 508, 524, 536, 562, 563, 563, 611, 612, 612, 646, 646, 665, 689, 694, 708, 709, 709, 736, 751], "ζ = 1/4*": [29, 29, 63, 66, 68, 68, 81, 89, 90, 90, 100, 100, 106, 113, 121, 130, 141, 141, 142, 146, 146, 158, 176, 176, 176, 181, 185, 190, 202, 202, 212, 219, 237, 259, 269, 269, 283, 283, 295, 304, 308, 308, 319, 319, 342, 342, 366, 368, 368, 369, 382, 394, 405, 405, 416, 431, 431, 435, 453, 466, 481, 492, 492, 493, 504, 504, 528, 531, 574, 574, 582, 614, 617, 617, 650, 650, 670, 690, 692, 705, 707, 707, 735, 744], "ζ = 1/2": [49, 49, 73, 73, 75, 75, 88, 88, 88, 88, 98, 98, 110, 110, 121, 121, 127, 127, 151, 151, 159, 159, 172, 172, 179, 179, 196, 196, 215, 215, 230, 230, 263, 263, 272, 272, 284, 284, 302, 302, 315, 315, 323, 323, 331, 331, 370, 370, 375, 375, 376, 376, 397, 397, 408, 408, 423, 423, 468, 468, 486, 486, 492, 492, 500, 500, 530, 530, 583, 583, 607, 607, 620, 620, 656, 656, 680, 680, 699, 699, 703, 703, 736, 736]}}, "density_of_states": {"bin_width_cm-1": 40, "percent_of_modes": [1, 8, 8, 8, 8, 5, 4, 6, 7, 5, 7, 3, 7, 2, 4, 4, 2, 5, 3]}, "mean_frequency_cm-1": 339, "mean_frequency_by_element_cm-1": {"Mg": 333, "Sb": 166, "O": 428}, "debye_temperature_of_the_mean_frequency_K": 651, "widest_gap_cm-1": 25, "branch_groups": [{"branches": 60, "range_cm-1": [0, 469], "kinetic_energy_percent": {"O": 43, "Sb": 37, "Mg": 19}}, {"branches": 8, "range_cm-1": [479, 537], "kinetic_energy_percent": {"O": 90}}, {"branches": 16, "range_cm-1": [562, 751], "kinetic_energy_percent": {"O": 92}}], "zero_point_energy_meV_per_atom": 63.1, "vibrational_free_energy_meV_per_atom": {"50 K": 63, "100 K": 60, "200 K": 49, "298 K": 31, "600 K": -64, "1000 K": -244}, "vibrational_entropy_J_per_K_mol_atoms": {"50 K": 2.2, "100 K": 6.5, "200 K": 14.8, "298 K": 21.9, "600 K": 37.0, "1000 K": 49.2}, "isochoric_heat_capacity_J_per_K_mol_atoms": {"50 K": 4.0, "100 K": 8.7, "200 K": 15.6, "298 K": 19.4, "600 K": 23.2, "1000 K": 24.3}, "isochoric_specific_heat_at_298_K_J_per_g_K": 0.409, "mean_on_site_force_constant_N_per_m": {"Mg": 174, "Sb": 341, "O": 208}, "rms_displacement_along_one_axis_at_298_K_Å": {"Mg": 0.09, "Sb": 0.094, "O": 0.108}, "rms_displacement_along_one_axis_at_0_K_Å": {"Mg": 0.05, "Sb": 0.037, "O": 0.06}, "rms_displacement_by_axis_at_298_K_Å": {"Mg": {"c": 0.075, "perpendicular to c": 0.097}, "Sb": {"c": 0.091, "perpendicular to c": 0.096}, "O": {"c": 0.086, "perpendicular to c": 0.118}}}, "ground_state": {"method": "r²SCAN", "program": "dft", "energy_above_hull_meV_per_atom": 0, "magnetic_order": "none"}, "notes_on_the_results": {"notes": ["The optical frequencies at Γ are without the shift of the longitudinal modes, which takes none above the highest.", "The zone's boundary is listed only where a wave doubles the cell. The softest mode there has 70% of its kinetic energy on Sb, 19% on O and 11% on Mg, and moves the atoms mostly perpendicular to c. Mg moves furthest."]}, "run_times": {"this_property": ["r²SCAN single point (28 atoms, 64 k-points): 33 s on 4 vCPUs (AMD EPYC).", "r²SCAN single point, 57 runs: from 21 s (28 atoms, 64 k-points) to 79 s (56 atoms, 32 k-points) on 16 vCPUs, summing to 41 min.", "r²SCAN DFPT permittivity and Born charges with their ground state (28 atoms, 54 k-points, further k-points of its own for the field's response): 85 s on 4 vCPUs (Intel Xeon 6975P-C).", "phonopy, phonon spectrum and thermal properties from given force constants (28 atoms): 4 s on 4 vCPUs (AMD EPYC).", "phonopy, phonon density of states from given force constants (28 atoms): 2 s on 4 vCPUs (AMD EPYC).", "phonopy, phonon dispersion from given force constants (28 atoms): 1 s on 4 vCPUs (AMD EPYC).", "Together these used 11 vCPU-hours."]}}